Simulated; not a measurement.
{"formula": "MnPd", "space_group": "P4/mmm", "property": "magnetocrystalline anisotropy and orbital moments", "method": {"name": "r²SCAN with spin–orbit coupling, in the projected form, by second variation, summed by tetrahedra", "program": "dft", "known_error": "On 20 ferromagnetic metals in our tests, given their measured structures and orders, it had the measured easy direction for 16 and the anisotropy constant within a factor of two for 10, but another order can reverse its sign. r²SCAN has no unique form for spins that can tilt. On 60 random magnets with small cells, in the DFT code but with smearing, older PAW data and coarser k-meshes, the spin–orbit part in its multicollinear form, which we trust less, differed from the projected form's by a median of 21%, and had the other sign for 6. In the projected form, second variation came within 10% of self-consistent runs for 56 of the 58 of those that had both."}, "notes": ["In the calculated order, spins are opposed in all of the Mn–Mn pairs at 2.85 Å and in none at 3.63 Å. The real crystal's pattern can be another.", "The remaining notes are on the crystal's structure and ground state.", "r²SCAN can give a metal moments that are too large, or that the real one lacks, and can choose the wrong order.", "r²SCAN's large moments on Mn made several metals' volumes over 5% too large in our tests."], "caution": "The crystal's structure or ground state is in some doubt; see the notes after the results.", "structure": {"cell": {"a": 2.847, "c": 3.626}, "sites": [["Mn", "1a", 0, 0, 0], ["Pd", "1d", 0.5, 0.5, 0.5]], "relaxed_in": "r²SCAN", "starting_structure": "a calculated one from the Materials Project"}, "values": {"anisotropy_constant_MJ_per_m3": -0.29, "anisotropy_energy_meV_per_magnetic_atom": -0.053, "easy_plane_at_right_angles_to": "c", "direction_is_clear_of_the_k_point_error": true, "orbital_moments_μB": {"spins along c": {"Mn": 0.011}, "spins along a": {"Mn": 0.009}}}, "ground_state": {"method": "r²SCAN", "program": "dft", "energy_above_hull_meV_per_atom": 0, "magnetic_order": "antiferromagnetic"}, "notes_on_the_results": {"notes": ["Spin–orbit coupling is added to the collinear state by second variation. In r²SCAN the spin moments within atomic spheres are Mn ±4.12 μB.", "The spins lie in the plane at right angles to c. Along c they cost 0.053 meV per magnetic atom more, so K = −0.288 MJ/m³, to within about 0.021 from the k-points and how they are summed.", "In meV per magnetic atom, the energy along a less that along c is made of −0.163 from spin–orbit coupling in second variation with smearing, −0.001 from removing the smearing and +0.111 from the dipolar fields between the atoms (without a sample's shape). Half the change in each element's spin–orbit energy is Mn −0.102, Pd −0.058. That splits what two elements cause together equally between them, and would add up to the first part if second order were exact.", "Orbital moments are means over a site's atoms, projected on orthogonalised (Löwdin) atomic orbitals, in second variation, and positive where parallel to the atom's spin.", "The dipolar part is summed over the spin density of the run without spin–orbit coupling. It leaves out each atom's field on itself, taking an atom to be all the points that lie nearest to it. With touching spheres as the atoms, it would be +0.112 meV per magnetic atom, in place of +0.111.", "In its projected form, r²SCAN sees the spin density only along the direction that is being tested, so a tilt of the spins away from that direction has no exchange field.", "The finest k-mesh has 5,488 points. The directions' energies are summed on it by tetrahedra, which have no smearing but converge more slowly with the k-mesh. The density, the spin and orbital moments and the elements' shares have a Gaussian smearing of 0.1 eV. The PAW data and the cutoff, of 528 eV, are the defaults of the DFT code.", "The anisotropy is for 0 K, and includes the dipolar energy. We haven't tested the orbital moments against measurements. The anisotropy belongs to the distorted crystal, and can be quite different in space group Pm-3m, with which the relaxation began.", "The remaining notes are on the crystal's structure and ground state.", "The crystal's relaxation began in space group Pm-3m with 2 atoms in the primitive cell, and didn't keep that symmetry.", "Against the structure on which the magnetic orders were first compared, the lowest one's relaxation strains the crystal by up to 15.3%."]}, "run_times": {"this_property": ["r²SCAN single point (4 atoms, 686 k-points, spin-polarised): 11 s on 4 vCPUs (Intel Xeon).", "NumPy and SciPy, dipolar sum over the spin density: 2 s on 4 vCPUs (Intel Xeon).", "r²SCAN single point with force-theorem magnetic anisotropy, continued from the converged state (4 atoms, 686 k-points, 5,488-point k-mesh for the non-self-consistent bands, spin-polarised): 89 s on 4 vCPUs (Intel Xeon).", "Together these used 6.8 vCPU-minutes."]}}